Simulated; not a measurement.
{"formula": "Mn2Co4Ga2C", "space_group": "I4/mmm", "property": "relaxed structure and formation energy", "method": {"name": "r²SCAN", "program": "dft", "known_error": "On magnetic metals in our tests, it missed measured formation enthalpies by 0.08 eV per atom and volumes by 2% on average. Its competing phases and elements may have used any of our builds. Put on one zero, their energies agreed within 0.13 meV per atom in nine of ten, but about one magnetic run in fifty ended in another state."}, "notes": ["A learned potential took the relaxation's first steps, and DFT finished it. No distortion of lower symmetry was looked for, except any that an order of spins or orbitals brings, so the crystal may be unstable against one.", "The hull is built from a list of measured and predicted phases of these elements, in the same method. Most of those were relaxed by a learned potential and then loosely by DFT, which in a few left the potential's cell as it was.", "In our tests the cohesive energies of 22 transition metals missed by 0.4 eV per atom on average, and a compound carries its elements' errors in proportion.", "The states at the Fermi level are averaged over about 0.1 eV.", "Our list of phases has no other structure of this formula, so none was compared.", "r²SCAN puts the magnetic metals Cr, Fe and Co too low in energy beside many of their compounds, so one that has been made can seem unstable, most of all where that element is among its competing phases. In our tests, the formation energies of CoSb, Co₂P, Zr₂Co, HfCo₂, FeGe, FeSi and Cr₃Si lay about 0.1 to 0.2 eV per atom above measured ones, but those of Pt's alloys with Cr or Fe (CrPt₃, FePt, FePt₃ and Fe₃Pt) lay about as far below.", "r²SCAN can give a metal moments that are too large, or that the real one lacks, and can choose the wrong order."], "values": {"formation_energy_eV_per_atom": -0.163, "energy_above_hull_meV_per_atom": 37, "cohesive_energy_eV_per_atom": 4.46, "band_gap_eV": 0.0, "states_at_fermi_level_per_eV_per_atom": 0.2, "unenhanced_sommerfeld_coefficient_mJ_per_K2_per_mol_of_atoms": 0.47, "density_g_per_cm3": 8.16, "volume_Å3_per_atom": 11.24, "magnetic_order": "ferromagnetic", "kind_of_order_is_decided_in_this_method": true, "net_moment_μB_per_formula_unit": 10.01, "dimensions_of_bonding": 3, "is_polar": false, "nearest_neighbours_Å": {"Mn–C": 1.88, "Co–C": 1.92, "Co–Ga": 2.56}, "neighbours": {"Mn": "1 C at 1.88 Å, 8 Co (4 at 2.44 and 4 at 2.69 Å), 1 Mn at 2.75 Å and 4 Ga at 2.80 Å", "Co": "1 C at 1.92 Å, 4 Mn (2 at 2.44 and 2 at 2.69 Å), 4 Ga at 2.56 Å and 2 Co at 2.72 Å", "Ga": "8 Co at 2.56 Å and 4 Mn at 2.80 Å [cuboctahedron]", "C": "2 Mn at 1.88 Å and 4 Co at 1.92 Å [CMn₂Co₄ octahedron]"}, "shortest_distances_of_other_pairs_Å": {"Ga–Ga": 3.25}, "lowest_mixture_of_other_formulas": [{"formula": "Mn4Co11Ga5", "space_group": "R-3m", "share_of_atoms": 0.741, "formation_energy_eV_per_atom": -0.213, "structure_is_by_analogy": true}, {"formula": "Mn2CoGa", "space_group": "Cmcm", "share_of_atoms": 0.148, "formation_energy_eV_per_atom": -0.277, "structure_is_from": "our own calculations"}, {"formula": "C", "share_of_atoms": 0.111}], "energy_above_that_mixture_meV_per_atom": 37}, "structure": {"cell": {"a": 5.575, "c": 6.509}, "sites": [["Mn", "4e", 0, 0, 0.2889], ["Co", "8h", 0.2439, 0.2439, 0], ["Ga", "4d", 0, 0.5, 0.25], ["C", "2a", 0, 0, 0]], "relaxed_in": "r²SCAN", "before_relaxation": {"source": "a calculated one from the Alexandria database", "space_group": "I4/mmm", "cell": {"a": 5.386, "c": 6.988}, "sites": [["Mn", "4e", 0, 0, 0.2773], ["Co", "8h", 0.2495, 0.2495, 0], ["Ga", "4d", 0, 0.5, 0.25], ["C", "2a", 0, 0, 0]]}}, "notes_on_the_results": {"notes": ["The formation energy is relative to antiferromagnetic δ-Mn (lower in r²SCAN than its usual form), ferromagnetic fcc Co (lower in r²SCAN than its usual form), α-Ga and graphite."]}, "run_times": {"relaxation_and_ground_state": ["The learned potential PET-OMat, first guess at the structure, which DFT may not use (9 atoms): 8 s on 4 vCPUs (AMD EPYC).", "r²SCAN single point, 26 runs: from 6 s (9 atoms, 7×7×7 k-mesh, light settings) to 34 s (9 atoms, 7×7×7 k-mesh, spin-polarised, light settings) on 4 vCPUs (AMD EPYC), summing to 6.7 min.", "r²SCAN single point, 9 runs (spin-polarised): from 10 s (18 atoms, 192 k-points, light settings) to 44 s (18 atoms, 486 k-points) on 16 vCPUs (AMD EPYC), summing to 2.7 min.", "r²SCAN relaxation, 7 runs (spin-polarised): from 8 s (9 atoms, 384 k-points, 2 steps) to 43 s (18 atoms, 192 k-points, 6 steps) on 16 vCPUs (AMD EPYC), summing to 2.9 min.", "r²SCAN single point with band energies, 2 runs (9 atoms, 10×10×10 k-mesh, spin-polarised): 14 s (bands at 12 k-points) and 22 s (bands at 194 k-points) on 16 vCPUs (AMD EPYC).", "Together these used 2.1 vCPU-hours."]}}